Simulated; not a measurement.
{"material": "amorphous SiO₂/largely crystalline HfO₂ with an oxide layer of Tc, at 10.9×10¹⁴ cations/cm²", "family": "thinner and thicker dipole layers between amorphous silica and largely crystalline hafnia", "design": {"dopant": "Tc", "codopant": null, "share": 50, "cations": 12}, "added_cations_1e14_per_cm2": {"Tc": 10.88}, "method": "Learned potentials made this structure. NEP89 quenched the two films, and PET-MAD relaxed them, and then, with every mass set to 25 u, melted the middle of the stack at 5000 K, held it at 3200 K for 4.5 ps, cooled it to 1400 K in 9 ps and then to 100 K, and relaxed it. r²SCAN at 500 eV (PAW, Γ point, dipole correction) then relaxed it for up to 12 steps, towards 0.12 eV/Å. Atoms tagged 0 stayed where the potentials put them, and those tagged 2 moved as one body. The undoped stacks' and crystalline oxides' values were calculated beforehand in the DFT code, with the same PAW files. A threshold shift is the vacuum step of a blank, which is the same stack with a layer of HfO₂, less this stack's. In trials with Tc alone, at eight cations a cell, no chain of bonds joined the silica to the hafnia in 8 of 11 cells. The shift of such a cell is that of two separate faces with the oxide between them, and not of a bonded gate stack. The blank's layer has as many cations as this one. What HSE06 adds to the blank is taken from a blank with eight. No cell was tested for whether bonds still join the silica to the hafnia.", "check_against_measurements": "At this dose the method failed its check. With La, Al and Y, mean shifts from the blank were 0.37 V off, where predicting no shift gives 0.29, though the three came out in the measured order. From the stack with no layer, which wasn't the check's zero, they were 0.20 V off. The measured values were interpolated or scaled from other doses, and the other elements and quantities are unchecked at this one. No measured shift was compared for Tc.", "limits": "There is no silicon channel, gate metal or fixed charge, and the layer was put at the interface by hand. The potentials have no explicit long-range electrostatics. PET-MAD's energies favour large dipoles more than r²SCAN's do, so it probably exaggerates differences between layers. The slab's free faces can set its gap. The melt's height is fixed by an assumed volume for each oxide, which the added thickness mostly repeats.", "note": "This is one small glass. Its step scatters from glass to glass by 0.6 to 1.2 V, depending on the layer, so only the mean of many is a prediction. A state's shares are as the DFT code divides it among the atoms, and another division would give other shares.", "zero_of_the_shifts": "The blank only adds HfO₂ to HfO₂, which should shift nothing, yet its vacuum step lies 0.41 ± 0.05 V from that of the stack with no layer, for an unknown cause. So the zero of these shifts is unsure by about that much, and those from the blank were mostly more negative than the measured ones.", "left_out_of_the_mean_because": "the gap was under 0.2 eV", "r2SCAN": {"vacuum_step_hafnia_less_silica_eV": 1.855, "slab_gap_eV": 0.015, "highest_filled_state_shares": {"Si": 0.0, "O": 0.95, "Hf": 0.04, "Tc": 0.0}, "lowest_empty_state_shares": {"Si": 0.02, "O": 0.45, "Hf": 0.0, "Tc": 0.53}, "threshold_shift_V": -2.594, "largest_force_left_eV_per_angstrom": 2.847, "dopants": {"Tc": {"effective_coordination_number": 3.95, "oxygen_bond_angstrom": 1.726, "share_of_its_oxygens_on_Si": 0.12, "share_of_its_oxygens_on_Hf": 0.33}}, "Si_O_Si_bridges": 45, "oxygens_on_one_Si": 6, "O_O_bonds": 0}, "structure_from_the_learned_potentials": {"cell_angstrom": [10.5, 10.5, 36.0], "elements": "Si O O Si Si Si Si O O Si Si O Si O O O O O O Si O O Si O O O O Si O Si O Si O O O O O O Si O O O Si O Si O Si Si O Si O Si Si O O Si O O O O O O O Si O Si O O O O O O O O O O Hf O O O O O O Hf Hf O Hf Hf Hf Hf O Hf O O Hf Hf Hf O O O O O O Hf Hf O O O O O O O Hf O O Hf O O O O O Hf O Hf O O O O O O O Hf O Hf O Hf Hf O O O Hf O Hf Hf O Tc O O Tc O O Tc Tc O O O O Tc O Tc O O O O O O Tc O O O O O Tc O O Tc O O Tc O O O O O O O O O Tc O O O O O O O O Tc", "tags": "111001111100101010001101100110101000101010111000011100101001101101110101111211211211111112111211211121221121112122111221211122121221121121112211111111111111111111111111111111111111111111111111111111", "positions_angstrom": [[2.017, 4.353, 12.517], [4.673, 4.684, 10.477], [4.245, 9.249, 12.219], [3.596, 3.694, 6.52], [5.059, 10.08, 8.34], [7.467, 3.771, 12.44], [0.962, 8.04, 12.136], [1.685, 2.782, 12.254], [1.087, 4.962, 13.703], [3.245, 9.471, 10.975], [6.963, 6.134, 8.108], [6.933, 4.547, 8.398], [9.517, 9.882, 10.894], [4.485, 0.013, 5.13], [4.694, 6.696, 12.144], [4.47, 0.942, 7.644], [4.068, 0.195, 15.333], [0.477, 1.61, 7.787], [4.698, 9.013, 7.192], [1.615, 8.083, 6.979], [1.699, 7.811, 13.579], [0.02, 6.001, 9.179], [4.222, 6.594, 6.473], [10.132, 4.384, 11.053], [7.691, 3.461, 10.852], [10.227, 4.294, 7.129], [6.672, 10.283, 8.507], [5.302, 8.109, 12.619], [3.562, 4.502, 12.95], [5.058, 1.201, 6.127], [8.676, 4.684, 13.052], [3.952, 9.093, 5.729], [10.171, 0.129, 9.653], [4.401, 7.62, 5.192], [2.312, 8.982, 5.77], [0.42, 6.954, 6.907], [0.024, 9.362, 12.056], [8.428, 6.353, 7.405], [4.399, 3.361, 9.564], [5.656, 6.439, 7.216], [2.123, 8.258, 10.995], [4.059, 3.789, 8.068], [2.843, 1.781, 11.689], [3.348, 2.418, 10.311], [7.17, 3.209, 9.327], [4.502, 2.638, 5.676], [7.608, 0.792, 7.608], [0.862, 3.185, 7.604], [8.03, 2.126, 8.479], [7.538, 7.621, 10.629], [5.534, 8.18, 14.195], [0.795, 4.866, 10.041], [9.959, 5.845, 7.646], [2.048, 3.235, 6.504], [8.726, 8.636, 10.264], [10.395, 0.1, 8.041], [6.732, 7.201, 9.31], [1.39, 3.783, 9.031], [3.802, 5.15, 5.872], [4.188, 9.666, 9.661], [5.099, 6.751, 16.666], [8.996, 0.065, 7.179], [10.412, 6.797, 12.081], [4.757, 5.104, 12.035], [0.916, 9.347, 7.78], [9.383, 5.561, 11.884], [5.749, 2.487, 9.54], [6.666, 8.343, 11.774], [6.688, 1.162, 6.292], [1.963, 5.228, 11.117], [2.917, 7.122, 7.388], [8.118, 6.21, 11.131], [10.301, 6.814, 15.528], [3.909, 5.316, 26.103], [0.332, 5.054, 23.734], [6.862, 0.127, 30.87], [7.942, 3.003, 25.341], [9.15, 4.373, 20.04], [8.792, 5.903, 29.23], [9.207, 4.678, 26.038], [4.393, 0.122, 26.718], [10.056, 3.863, 28.489], [0.78, 3.121, 22.178], [6.835, 7.216, 23.317], [2.695, 2.45, 22.224], [6.158, 8.771, 24.34], [3.175, 1.19, 25.27], [9.663, 4.404, 22.038], [0.337, 2.245, 27.54], [5.39, 5.703, 29.74], [9.224, 7.446, 27.118], [5.69, 2.105, 27.725], [5.381, 5.888, 24.011], [3.703, 9.294, 29.698], [6.229, 9.85, 26.042], [10.436, 5.788, 27.81], [7.729, 7.481, 28.524], [3.132, 9.643, 24.708], [7.512, 6.484, 25.112], [3.822, 1.045, 23.283], [6.774, 4.704, 30.714], [6.666, 9.0, 16.728], [0.494, 7.404, 28.994], [5.622, 9.746, 29.68], [5.934, 5.866, 26.16], [6.408, 8.132, 27.017], [7.536, 2.57, 28.78], [3.117, 7.859, 27.124], [0.714, 6.575, 25.921], [6.391, 3.096, 23.703], [2.114, 2.366, 28.615], [1.389, 3.54, 26.271], [2.866, 0.438, 28.442], [6.188, 7.774, 29.85], [9.394, 0.383, 23.377], [9.538, 6.157, 24.805], [9.053, 3.211, 23.632], [6.508, 0.159, 28.063], [4.748, 3.99, 28.717], [6.771, 1.434, 25.938], [3.636, 6.435, 30.242], [3.038, 3.98, 27.608], [2.688, 7.059, 23.927], [2.05, 8.096, 25.496], [8.671, 9.16, 29.141], [10.015, 0.695, 28.585], [9.878, 8.316, 21.049], [9.027, 2.29, 30.819], [10.211, 10.12, 16.618], [1.963, 5.529, 28.207], [4.583, 1.181, 29.266], [3.491, 5.321, 24.138], [5.298, 6.848, 21.641], [8.304, 0.819, 29.7], [2.643, 2.676, 20.03], [10.293, 9.126, 27.983], [8.429, 3.946, 29.915], [9.725, 2.054, 25.838], [1.796, 0.811, 26.707], [6.418, 5.896, 28.081], [2.586, 7.562, 28.998], [1.581, 9.493, 28.746], [2.666, 9.828, 22.751], [0.532, 3.053, 24.425], [2.774, 3.42, 24.064], [2.282, 1.102, 19.333], [3.571, 4.63, 21.961], [5.041, 2.756, 15.332], [4.619, 5.499, 20.788], [5.901, 4.536, 20.308], [6.421, 0.284, 20.112], [8.531, 0.934, 13.46], [6.383, 2.106, 22.275], [2.341, 2.32, 15.089], [2.365, 0.295, 11.307], [0.606, 5.855, 21.191], [6.09, 4.528, 12.706], [9.706, 9.612, 24.407], [0.354, 9.316, 25.977], [5.904, 9.289, 20.686], [2.069, 0.652, 21.312], [0.842, 9.088, 23.635], [0.803, 10.297, 19.354], [6.644, 0.521, 22.802], [7.732, 2.606, 21.369], [7.188, 8.533, 21.61], [9.834, 10.43, 18.236], [4.892, 2.336, 21.406], [4.09, 2.585, 26.496], [8.698, 9.31, 18.759], [2.172, 8.274, 21.294], [7.2, 3.378, 18.133], [0.758, 7.484, 20.599], [3.747, 5.972, 19.443], [1.468, 1.299, 23.975], [3.868, 1.738, 14.701], [8.457, 5.868, 22.801], [7.594, 6.072, 18.373], [1.259, 6.466, 14.826], [5.549, 8.368, 19.334], [8.495, 9.877, 25.68], [8.537, 0.426, 11.678], [9.192, 1.478, 18.388], [10.039, 1.401, 13.988], [1.667, 1.6, 17.843], [8.939, 8.148, 23.802], [6.507, 3.99, 26.335], [7.82, 10.269, 14.414], [8.359, 4.56, 18.429], [7.6, 6.698, 15.522], [0.843, 7.44, 18.914], [4.461, 9.463, 21.684], [7.407, 2.389, 13.31], [9.523, 4.498, 17.203], [3.716, 0.304, 19.013], [2.503, 6.294, 15.909], [4.01, 1.677, 12.829], [6.248, 7.647, 15.836]]}, "structure_after_r2SCAN": {"cell_angstrom": [10.5, 10.5, 36.0], "elements": "Si O O Si Si Si Si O O Si Si O Si O O O O O O Si O O Si O O O O Si O Si O Si O O O O O O Si O O O Si O Si O Si Si O Si O Si Si O O Si O O O O O O O Si O Si O O O O O O O O O O Hf O O O O O O Hf Hf O Hf Hf Hf Hf O Hf O O Hf Hf Hf O O O O O O Hf Hf O O O O O O O Hf O O Hf O O O O O Hf O Hf O O O O O O O Hf O Hf O Hf Hf O O O Hf O Hf Hf O Tc O O Tc O O Tc Tc O O O O Tc O Tc O O O O O O Tc O O O O O Tc O O Tc O O Tc O O O O O O O O O Tc O O O O O O O O Tc", "tags": "111001111100101010001101100110101000101010111000011100101001101101110101111211211211111112111211211121221121112122111221211122121221121121112211111111111111111111111111111111111111111111111111111111", "positions_angstrom": [[2.03, 4.366, 12.575], [4.64, 4.592, 10.495], [4.299, 9.219, 12.218], [3.596, 3.694, 6.52], [5.059, 10.08, 8.34], [7.474, 3.709, 12.427], [1.015, 7.93, 12.181], [1.757, 2.784, 12.254], [1.08, 4.947, 13.746], [3.267, 9.438, 10.998], [6.963, 6.134, 8.108], [6.933, 4.547, 8.398], [9.603, 9.814, 10.909], [4.485, 0.013, 5.13], [4.8, 6.665, 12.007], [4.47, 0.942, 7.644], [4.091, 0.271, 15.13], [0.477, 1.61, 7.787], [4.698, 9.013, 7.192], [1.615, 8.083, 6.979], [1.722, 7.566, 13.59], [0.032, 5.99, 9.172], [4.222, 6.594, 6.473], [10.112, 4.339, 11.011], [7.678, 3.432, 10.832], [10.227, 4.294, 7.129], [6.672, 10.283, 8.507], [5.354, 8.063, 12.562], [3.576, 4.569, 12.988], [5.058, 1.201, 6.127], [8.697, 4.59, 13.026], [3.952, 9.093, 5.729], [10.208, 0.099, 9.656], [4.401, 7.62, 5.192], [2.312, 8.982, 5.77], [0.42, 6.954, 6.907], [0.093, 9.275, 12.072], [8.428, 6.353, 7.405], [4.378, 3.304, 9.55], [5.656, 6.439, 7.216], [2.172, 8.21, 11.032], [4.059, 3.789, 8.068], [2.877, 1.775, 11.647], [3.301, 2.327, 10.201], [7.156, 3.202, 9.319], [4.502, 2.638, 5.676], [7.608, 0.792, 7.608], [0.862, 3.185, 7.604], [8.03, 2.126, 8.479], [7.59, 7.595, 10.633], [5.576, 8.03, 14.15], [0.798, 4.854, 10.053], [9.959, 5.845, 7.646], [2.048, 3.235, 6.504], [8.791, 8.59, 10.254], [10.395, 0.1, 8.041], [6.755, 7.192, 9.317], [1.39, 3.783, 9.031], [3.802, 5.15, 5.872], [4.186, 9.665, 9.658], [5.702, 6.218, 16.388], [8.996, 0.065, 7.179], [10.416, 6.735, 12.036], [4.776, 5.069, 12.031], [0.916, 9.347, 7.78], [9.386, 5.505, 11.884], [5.744, 2.457, 9.506], [6.736, 8.354, 11.766], [6.688, 1.162, 6.292], [1.949, 5.204, 11.144], [2.917, 7.122, 7.388], [8.118, 6.168, 11.142], [10.427, 7.293, 15.577], [4.754, 4.702, 25.362], [1.106, 4.463, 23.002], [7.728, -0.461, 30.132], [8.861, 2.41, 24.636], [10.538, 3.968, 18.97], [9.658, 5.315, 28.492], [10.06, 4.084, 25.336], [5.272, -0.462, 25.957], [10.922, 3.275, 27.75], [1.641, 2.63, 21.375], [7.661, 6.649, 22.583], [3.602, 2.116, 21.396], [7.069, 8.251, 23.596], [4.096, 0.604, 24.556], [10.495, 3.888, 21.283], [1.2, 1.665, 26.813], [6.256, 5.116, 29.001], [10.083, 6.823, 26.364], [6.587, 1.545, 26.973], [6.165, 5.404, 23.272], [4.568, 8.707, 28.96], [7.136, 9.278, 25.318], [11.306, 5.196, 27.088], [8.594, 6.894, 27.786], [3.995, 9.104, 23.899], [8.319, 5.836, 24.368], [4.621, 0.67, 22.503], [7.64, 4.117, 29.975], [7.176, 8.523, 16.449], [1.36, 6.816, 28.256], [6.488, 9.158, 28.941], [6.774, 5.18, 25.422], [7.301, 7.585, 26.304], [8.402, 1.982, 28.042], [3.989, 7.271, 26.376], [1.556, 6.029, 25.185], [7.272, 2.741, 23.04], [2.98, 1.778, 27.876], [2.256, 2.952, 25.526], [3.732, -0.15, 27.704], [7.054, 7.186, 29.112], [10.099, -0.183, 22.856], [10.358, 5.575, 24.107], [9.914, 2.633, 22.894], [7.373, -0.429, 27.324], [5.614, 3.402, 27.978], [7.668, 0.844, 25.172], [4.501, 5.847, 29.504], [3.898, 3.393, 26.865], [3.438, 6.477, 23.2], [2.923, 7.567, 24.759], [9.536, 8.573, 28.403], [10.88, 0.107, 27.847], [10.491, 8.036, 20.434], [9.893, 1.702, 30.081], [11.465, 9.596, 15.84], [2.829, 4.941, 27.469], [5.448, 0.593, 28.528], [4.296, 4.801, 23.407], [6.242, 6.116, 20.835], [9.17, 0.231, 28.962], [3.664, 2.374, 19.217], [11.153, 8.543, 27.251], [9.294, 3.358, 29.177], [10.623, 1.459, 25.097], [2.691, 0.26, 25.949], [7.252, 5.338, 27.323], [3.451, 6.974, 28.259], [2.447, 8.905, 28.008], [3.286, 9.551, 22.06], [1.404, 2.465, 23.659], [3.528, 2.933, 23.283], [3.036, 0.843, 18.584], [4.338, 4.209, 21.193], [5.503, 2.633, 15.167], [5.182, 5.126, 19.877], [6.098, 4.182, 18.849], [7.078, -0.215, 19.313], [8.596, 0.883, 13.476], [7.431, 1.953, 21.501], [2.754, 2.675, 15.011], [2.402, 0.265, 11.363], [1.276, 5.591, 20.622], [6.095, 4.456, 12.704], [10.5, 9.012, 23.805], [1.273, 8.749, 25.289], [6.573, 8.836, 20.004], [2.961, 0.348, 20.45], [1.606, 8.584, 22.946], [1.43, 10.13, 18.691], [7.776, 0.34, 21.81], [8.686, 2.792, 20.593], [7.862, 8.089, 20.926], [10.728, 10.025, 17.3], [5.913, 2.101, 20.712], [4.976, 2.006, 25.753], [9.623, 8.835, 17.725], [2.778, 8.048, 20.599], [8.907, 3.515, 16.716], [1.367, 7.207, 19.98], [4.048, 6.016, 18.992], [2.313, 0.658, 23.163], [4.145, 1.854, 14.563], [9.27, 5.331, 22.022], [9.128, 5.993, 17.717], [1.255, 6.365, 15.037], [6.149, 7.823, 18.731], [9.427, 9.254, 25.217], [8.635, 0.375, 11.699], [9.878, 0.952, 17.064], [10.095, 1.35, 14.009], [2.239, 1.409, 17.197], [9.738, 7.554, 23.184], [7.381, 3.339, 25.673], [7.897, 10.164, 14.373], [9.991, 4.574, 17.417], [7.915, 6.456, 14.856], [1.378, 7.103, 18.293], [5.178, 9.033, 21.042], [7.446, 2.293, 13.246], [11.269, 4.881, 16.219], [4.322, -0.084, 18.029], [2.67, 6.713, 15.917], [4.144, 1.758, 12.681], [6.628, 7.282, 15.492]]}, "run_times": ["melt and quench of 2 cells with the learned potential PET-MAD, 64 runs (198 atoms): 2,517 to 8,341 s each on 4 vCPUs (AMD EPYC, Intel Xeon).", "r²SCAN relaxation, 91 runs (198 atoms): 390 to 1,770 s each on 16 vCPUs (AMD EPYC, Intel Xeon).", "HSE06 single point (198 atoms): 1,706 s on 16 vCPUs (AMD EPYC).", "r²SCAN relaxation, 2 runs (198 atoms): 1,779 to 1,845 s each on 16 vCPUs (AMD EPYC, Intel Xeon)."]}